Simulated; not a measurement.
{"material": "amorphous Sb₄₃Ge₂₆Te₃₁", "nominal_atomic_percent": {"Ge": 26.0, "Sb": 43.0, "Te": 31.0}, "how_its_cells_were_made": "A learned potential (a NEP) cooled 6 melts of about 99 atoms (starting temperature 1200 K) at 0.7 K/ps, under 0.3 GPa, and another, PET-MAD, annealed them. VASP, in r²SCAN+rVV10 without spin, then relaxed each glass's atoms and volume at 0 K. The melts were cooled under a load, which was chosen to bring six trial glasses near their measured densities. So fast a quench leaves more disorder than a real glass has, and the composition may really crystallise or unmix.", "cell": "Number 6 of 6. One cell's values scatter about the glass's.", "atoms_in_the_cell": {"Ge": 26, "Sb": 42, "Te": 31}, "structure": {"method": "A learned potential's quench, last relaxed in r²SCAN+rVV10 by our DFT code.", "cubic_cell_side_angstrom": 14.672, "positions_angstrom": {"Ge": [[0.82, 7.41, 3.77], [0.45, 13.57, 12.22], [13.56, 6.67, 7.3], [10.12, 6.15, 12.28], [9.17, 5.72, 0.17], [10.64, 12.22, 12.21], [8.02, 11.1, 7.54], [9.1, 3.03, 3.56], [10.2, 9.93, 11.06], [10.03, 0.88, 4.26], [0.42, 11.02, 6.23], [8.23, 2.88, 10.0], [4.34, 0.17, 2.47], [4.74, 2.25, 12.21], [13.76, 13.88, 8.65], [3.35, 12.28, 4.59], [13.98, 5.86, 4.99], [1.04, 5.92, 8.26], [9.0, 2.47, 7.65], [12.12, 5.28, 3.48], [10.43, 8.44, 2.52], [3.92, 10.99, 13.05], [8.61, 9.32, 9.21], [2.11, 8.02, 7.68], [2.65, 7.53, 5.34], [8.91, 0.26, 6.48]], "Sb": [[13.27, 12.16, 10.72], [6.91, 13.93, 10.92], [6.49, 2.89, 4.05], [10.27, 12.09, 3.75], [1.79, 7.52, 1.19], [9.99, 3.02, 1.05], [13.09, 14.02, 1.4], [12.72, 1.01, 3.82], [4.39, 6.53, 2.11], [11.68, 5.39, 8.77], [8.65, 14.06, 2.46], [12.71, 3.18, 1.95], [3.0, 5.1, 11.9], [6.26, 0.63, 5.93], [8.88, 6.89, 8.1], [13.47, 3.63, 10.32], [4.09, 4.06, 0.54], [8.49, 1.36, 12.21], [9.37, 13.18, 8.54], [2.65, 13.94, 10.52], [4.52, 8.03, 8.93], [14.33, 9.16, 8.11], [2.32, 3.76, 7.39], [1.36, 14.04, 4.43], [9.81, 5.25, 4.86], [9.74, 10.71, 1.32], [7.95, 5.58, 10.55], [1.71, 3.41, 2.13], [8.3, 10.29, 4.96], [4.67, 8.96, 4.4], [2.04, 1.36, 0.09], [10.49, 0.13, 0.43], [14.08, 0.97, 13.78], [3.72, 10.66, 6.62], [0.4, 9.96, 11.13], [5.82, 7.9, 14.62], [2.95, 10.49, 2.59], [8.43, 9.44, 13.07], [11.14, 0.32, 12.09], [11.27, 3.48, 6.69], [2.08, 13.58, 1.6], [11.38, 11.07, 8.29]], "Te": [[12.3, 7.0, 1.49], [3.75, 5.17, 5.37], [8.1, 7.2, 2.28], [4.53, 5.26, 9.44], [3.45, 8.27, 12.94], [11.85, 4.09, 12.61], [5.26, 10.84, 0.91], [6.92, 3.85, 6.75], [14.41, 9.86, 3.89], [5.76, 1.82, 9.67], [6.45, 7.69, 6.79], [12.8, 12.67, 6.44], [6.82, 5.14, 13.68], [5.79, 13.14, 3.97], [0.48, 6.11, 10.82], [6.6, 9.11, 10.94], [5.91, 1.8, 1.14], [8.05, 12.23, 13.26], [5.64, 12.19, 7.96], [2.17, 2.52, 11.21], [2.7, 11.16, 9.98], [3.13, 1.59, 4.37], [0.05, 3.42, 5.63], [4.75, 14.25, 12.84], [1.27, 0.33, 8.0], [11.95, 8.03, 11.42], [11.86, 1.0, 9.21], [0.79, 5.16, 14.64], [1.17, 11.45, 13.7], [10.79, 8.89, 5.12], [11.95, 11.22, 14.31]]}}, "density": {"method": "The volume that VASP's r²SCAN+rVV10 gave after the learned potential's quench.", "known_error": "It was about 4% under the measured density in 32 chalcogenide glasses and films.", "g_per_cm3": 5.76}, "thermal_conductivity": {"method": "Calculated by the harmonic theory of Allen and Feldman, in r²SCAN+rVV10 without spin, by our plane-wave PAW DFT code. That relaxed the cell's atoms again at its volume, to 0.003 eV/Å, and found its force constants by perturbation theory, at 300 eV and Γ. They were interpolated to 4×4×4 wavevectors. The long-ranged forces of the Born charges are left out in this cell, where the filled and empty levels at that k-point, which may be a defect's, lie within 0.5 eV, and the levels there are smeared by 0.05 eV. A mode's diffusivity sums its couplings to the others by the heat flux, and we gave that sum's delta function a Gaussian's standard deviation of 0.32 meV, which is four spacings of the lower half of the modes. The modes have Bose–Einstein statistics, and the structure is frozen at every temperature. Anharmonicity, the long free paths of sound waves, any electrons' heat and a film's interfaces are left out.", "known_error": "It usually reads low, and it failed its check on changes. For about 35 chalcogenide glasses and films at room temperature, it gave a median of about 0.75 of the measured value, and 0.6 to 1.15 for eight in ten. Most bulk selenides read about 0.7, as did Ge₂Sb₂Te₅, the best-measured film, while one laboratory's films and two Te-rich glasses mostly read high. It followed the changes among bulk Ge–Ga–Se glasses, but among like tellurides it did worse than assuming none. Other temperatures are unchecked, and many such glasses soften or crystallise below 600 K.", "at_300_k_w_per_m_k": 0.149, "along_x_y_and_z_at_300_k_w_per_m_k": [0.148, 0.156, 0.144], "by_temperature_w_per_m_k": {"100 K": 0.14, "150 K": 0.146, "200 K": 0.148, "250 K": 0.149, "300 K": 0.149, "400 K": 0.15, "500 K": 0.15, "600 K": 0.15}}, "run_times": ["r²SCAN+rVV10 relaxation, perturbation theory and Allen–Feldman sums in our DFT code (99 atoms): 1,087 s on 16 vCPUs (AMD EPYC)."]}